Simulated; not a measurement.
{"formula": "Mg2Ga2Te5", "space_group": "P-3m1", "property": "infrared spectrum", "method": {"name": "r²SCAN+rVV10, from the harmonic vibrations at Γ and the Born charges, with the response to a field in r²SCAN", "program": "dft", "known_error": "In our tests of r²SCAN on 200 measured infrared and Raman lines of 41 crystals, half of the frequencies were within 1.6% and nine in ten within 7%, soft ones worst, but no intensity was compared with a measurement."}, "notes": ["By symmetry, the optical modes are 4A1g + 4Eg, seen in Raman spectra alone; and 4A2u + 4Eu, seen in infrared spectra alone.", "Only a few kinds of bond are examined in naming a mode's motion, so it may also stretch others.", "The lines are at their harmonic, transverse frequencies. Stability away from Γ wasn't calculated. Intensities are areas, averaged over directions and for a mole of the formula as it's written. A relative one has the largest as 100, and is null where symmetry forbids the line. Brackets give the direction of the field that is absorbed. Only the main shares of the kinetic energy are given.", "The remaining notes are on the crystal's structure and ground state.", "The ground state's two gaps alone don't show whether spin–orbit coupling has inverted the bands.", "With spin–orbit coupling a gap in r²SCAN+rVV10 is usually too narrow, unless the bands are inverted, so it needn't be nearer the real one than the gap without."], "caution": "Some of these results are doubtful; see the notes after them.", "structure": {"cell": {"a": 4.216, "c": 17.342}, "sites": [["Mg", "2d", "1/3", "2/3", 0.1], ["Ga", "2d", "1/3", "2/3", 0.6683], ["Te", "1a", 0, 0, 0], ["Te", "2d", "1/3", "2/3", 0.3998], ["Te", "2d", "1/3", "2/3", 0.814]], "relaxed_in": "r²SCAN+rVV10", "starting_structure": "a calculated one, made by putting other elements into a structure from the Materials Project or the Crystallography Open Database and relaxing it with the learned potential PET-OMat"}, "values": {"infrared_active_lines": 8, "strongest_line_cm-1": 204, "its_intensity_km_per_mol": 1232, "total_intensity_km_per_mol": 2399, "highest_polar_longitudinal_frequency_cm-1": 264, "lines": [{"frequency_cm-1": 27, "symmetry": "Eg", "relative_intensity": null, "raman_active": true, "kinetic_energy": "Te 67%, Ga 33%"}, {"frequency_cm-1": 32, "symmetry": "Eu (⊥ c)", "relative_intensity": 0, "raman_active": false, "kinetic_energy": "Te 75%, Ga 18%"}, {"frequency_cm-1": 47, "symmetry": "Eg", "relative_intensity": null, "raman_active": true, "kinetic_energy": "Te 87%"}, {"frequency_cm-1": 52, "symmetry": "A1g", "relative_intensity": null, "raman_active": true, "kinetic_energy": "Te 78%, Ga 21%"}, {"frequency_cm-1": 60, "symmetry": "Eu (⊥ c)", "relative_intensity": 6, "raman_active": false, "kinetic_energy": "Te 99%"}, {"frequency_cm-1": 94, "symmetry": "A2u (∥ c)", "relative_intensity": 0, "raman_active": false, "kinetic_energy": "Te 93%"}, {"frequency_cm-1": 135, "symmetry": "A1g", "relative_intensity": null, "raman_active": true, "kinetic_energy": "Te 95%"}, {"frequency_cm-1": 140, "symmetry": "A2u (∥ c)", "relative_intensity": 1, "raman_active": false, "kinetic_energy": "Te 94%"}, {"frequency_cm-1": 162, "symmetry": "Eg", "relative_intensity": null, "raman_active": true, "kinetic_energy": "Ga 63%, Te 36%", "motion": "stretches Ga–Te"}, {"frequency_cm-1": 162, "symmetry": "Eu (⊥ c)", "relative_intensity": 39, "raman_active": false, "kinetic_energy": "Ga 64%, Te 35%", "motion": "stretches Ga–Te"}, {"frequency_cm-1": 204, "symmetry": "Eu (⊥ c)", "relative_intensity": 100, "raman_active": false, "kinetic_energy": "Mg 86%"}, {"frequency_cm-1": 213, "symmetry": "Eg", "relative_intensity": null, "raman_active": true, "kinetic_energy": "Mg 89%"}, {"frequency_cm-1": 230, "symmetry": "A2u (∥ c)", "relative_intensity": 45, "raman_active": false, "kinetic_energy": "Mg 80%, Te 17%"}, {"frequency_cm-1": 259, "symmetry": "A2u (∥ c)", "relative_intensity": 2, "raman_active": false, "kinetic_energy": "Ga 72%, Te 19%", "motion": "stretches Ga–Te"}, {"frequency_cm-1": 261, "symmetry": "A1g", "relative_intensity": null, "raman_active": true, "kinetic_energy": "Ga 69%, Te 16%, Mg 15%", "motion": "stretches Ga–Te"}, {"frequency_cm-1": 272, "symmetry": "A1g", "relative_intensity": null, "raman_active": true, "kinetic_energy": "Mg 81%"}]}, "ground_state": {"method": "r²SCAN+rVV10", "program": "dft", "energy_above_hull_meV_per_atom": 26, "magnetic_order": "none"}, "notes_on_the_results": {"notes": ["The Born charges, as means over directions and each element's atoms, are 2.42 for Mg, 2.40 for Ga and −1.93 for Te. A line's dipole needn't follow from the mean Born charges, since their principal values run from −2.91 to −0.80 for Te.", "Spin–orbit coupling more than halves the gap in r²SCAN+rVV10, so these values, which leave it out, may be far off.", "The remaining notes are on the crystal's structure and ground state.", "In r²SCAN+rVV10, a gap as narrow as this crystal's is often half the real one, or less."]}, "run_times": {"this_property": ["r²SCAN+rVV10 finite-difference Γ-point phonons with their ground state (9 atoms, 225 k-points): 7.5 min on 4 vCPUs (Intel Xeon Platinum 8488C).", "r²SCAN DFPT permittivity and Born charges with their ground state (9 atoms, 225 k-points, further k-points of its own for the field's response): 2.6 min on 4 vCPUs (Intel Xeon Platinum 8488C).", "Together these used 40 vCPU-minutes."]}}